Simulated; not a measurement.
{"formula": "Ca5MnN5", "space_group": "Pbcm", "property": "refractive index and optical absorption", "method": {"name": "r²SCAN by independent particles, moved to HSE06's gap, without excitons, local fields, phonons or spin–orbit coupling", "program": "dft", "known_error": "We have no test on magnets, and in our tests on 54 other crystals with direct gaps over 1.2 eV, it missed the refractive index measured below the gap by 3% on average."}, "notes": ["In a magnet one shift for all transitions is crude, and those within an ion's own shell, which colour many such crystals, are missing.", "The onsets share the error of HSE06's gap. In our tests on 44 magnetic insulators of 3d metals, HSE06 missed the measured gap, mostly an edge of absorption, by 0.7 eV on average, and was usually too wide.", "The remaining notes are on the crystal's structure and ground state.", "r²SCAN can choose the wrong magnetic order, or give one to a crystal that really has none."], "caution": "The crystal's structure or ground state is in some doubt; see the notes after the results.", "structure": {"cell": {"a": 5.971, "b": 16.453, "c": 6.74}, "sites": [["Ca", "4c", 0.0479, 0.25, 0], ["Ca", "4d", 0.1909, 0.0812, 0.25], ["Ca", "4d", 0.4862, 0.7366, 0.25], ["Ca", "8e", 0.2887, 0.5736, 0.0098], ["Mn", "4d", 0.2936, 0.4065, 0.25], ["N", "4d", 0.0212, 0.4477, 0.25], ["N", "4d", 0.1319, 0.6742, 0.25], ["N", "4d", 0.4879, 0.4892, 0.25], ["N", "8e", 0.3644, 0.1544, 0.5333]], "relaxed_in": "r²SCAN", "starting_structure": "a guess, made by putting other elements into another crystal's structure, and relaxing or resizing it with learned potentials"}, "values": {"refractive_index_at_long_wavelengths": 2.42, "electronic_permittivity": 5.87, "refractive_index_at_589_nm": 2.69, "refractive_index_at_589_nm_by_polarisation": {"along a": 2.72, "along b": 2.76, "along c": 2.58}, "birefringence_at_long_wavelengths": 0.078, "birefringence_at_589_nm": 0.173, "abbe_number": null, "onset_of_direct_absorption_at_1_per_μm_eV": 2.36, "onset_above_band_gap_eV": 0.15, "onset_of_direct_absorption_at_10_per_μm_eV": 2.53, "direct_absorption_at_589_nm_per_μm": 0, "efficiency_of_an_ideal_solar_cell_0.5_μm_thick_by_direct_absorption_percent": 14.5}, "ground_state": {"method": "r²SCAN", "program": "dft", "energy_above_hull_meV_per_atom": 0, "magnetic_order": "antiferromagnetic"}, "notes_on_the_results": {"notes": ["Every transition is moved up by 1.12 eV, which makes the least direct gap 2.26 eV, as in HSE06. The band gap in HSE06 is 2.21 eV, and without phonons nothing is absorbed between the two.", "The transition across r²SCAN's least direct gap, at Γ, is forbidden or nearly so: its Kane energy 2|p|²/m is under 0.01 eV. The first transition at that point whose mean Kane energy is 1 eV or more lies 1.85 eV higher.", "Some polarisation reaches 1 per μm at 2.35 eV, and at 2.44 eV all of them do, a spread of 0.10 eV. By axis, it is first reached at 2.44 eV along a, 2.35 eV along b and 2.40 eV along c.", "Up to 9 eV, the mean ε₂, smoothed by 0.1 eV, has peaks of 2.5 at 2.7 eV, 7.6 at 4.6 eV and 6.8 at 6.4 eV.", "The mean index rises by 0.2992 from 656 to 486 nm, for an Abbe number of 5.6, which doesn't count, since the crystal absorbs at or near those wavelengths.", "Sunlight (AM1.5G) offers 10.4 mA/cm² above the band gap of 2.21 eV, of which a film 500 nm thick on a mirror, with no reflection at its front, absorbs 8.3. With only the radiative loss of a perfect absorber with that gap, a film's efficiency would be 14.5%.", "The remaining notes are on the crystal's structure and ground state.", "Without a U, the gap in r²SCAN of a compound with moments on an open d shell can be several times too narrow."]}, "run_times": {"this_property": ["HSE06 single point with band energies (44 atoms, 12 k-points, bands at 9 k-points, spin-polarised): 2.1 min on 32 vCPUs (AMD EPYC).", "r²SCAN single point with independent-particle optics (44 atoms, 60 k-points, 30-point k-mesh for the optics, 438 bands, k·p interpolation between the k-points, spin-polarised): 5.3 min on 16 vCPUs (AMD EPYC).", "r²SCAN single point with independent-particle optics (44 atoms, 60 k-points, 1 k-point for the optics, 177 empty bands, spin-polarised): 3.6 min on 16 vCPUs (AMD EPYC).", "Together these used 3.5 vCPU-hours."]}}